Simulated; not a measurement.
{"subject": "Diffusion of one Pt adatom on one layer of pseudomorphic Cu on Pt(111)", "series": ["Adatoms on one layer of pseudomorphic Cu on Pt(111), in which the adatom changes", "Pt adatoms on Pt(111), with a pseudomorphic cap beneath them, in which the cap changes"], "substrate": "The cell has Cu₁₆Pt₄₈ and one adatom, in 11.10 × 11.10 Å at 60°, and is 22.3 Å high. It was cut from the fcc crystal (a = 3.926 Å in r²SCAN+rVV10), with close-packed rows along x, and its lowest 32 atoms are held. The added element's arrangement is a chosen model, begun on the sites that continue the metal's own stacking, and wasn't compared with others, such as mixed, clustered or misfitted ones. The clean slab was relaxed in each semilocal method, also from one random shake, which found nothing lower by over 0.02 eV. No other reconstruction was tried, whatever the real face does.", "method": {"r²SCAN+rVV10": "Plane-wave PAW in the DFT code, with a cutoff of 570 eV (the middle of a smooth one), 3 × 3 k-points centred on Γ, Gaussian smearing of 0.15 eV extrapolated to zero, and a dipole correction. Sites and saddles were run without spin, unless a test of each found a lower magnetic state. Each site and saddle is converged to 0.03 eV/Å on DFT's own forces, and each saddle's DFT curvature along its path is negative or nearly zero, unless a doubt says otherwise. Forces had an SCF tolerance of 1e-6 eV an atom, which is looser than the default. Each energy had the default, and the program's search for lower electronic states.", "PBEsol": "Converged in the same way at its own lattice constant (-0.2%), with a cutoff of 420 eV. Its points began at r²SCAN+rVV10's, and it had no search of its own for other sites or paths.", "RPBE": "Converged in the same way at its own lattice constant (+1.7%), with a cutoff of 420 eV. Its points began at r²SCAN+rVV10's, and it had no search of its own for other sites or paths.", "search": "The learned potential PET-MAD-S v1.6.0 and then PET-OMAD-S v1.0.0, corrected to this case's 28 r²SCAN+rVV10 points, proposed the structures. From 6 unlike places it found 3 sites and traced 3 paths between sites, and 3 exchanges with one surface atom, of which DFT followed the lowest if it came within about 0.6 eV of the hops. Every energy here is DFT's, but which sites a saddle joins, and the stability of each point in other directions, rest on that corrected potential.", "left_out": "The energies have no zero-point or thermal part, and no spin–orbit coupling. The cell is neutral, and the surface has no defects but those named."}, "known_errors": ["No measurement on a strained, capped, alloyed or partly covered metal was compared. Against 87 measured barriers on flat faces, mostly of metals, r²SCAN+rVV10's median error is 26% (0.08 eV), more often too high than too low, which misses our mark of 20%. Between cases that share an adatom or a substrate and differ by over 0.1 eV, it has the right order in 169 of 186 pairs, with a mean error of 47% of the mean difference. The measurements have errors too, and those of different laboratories sometimes differ severalfold. On the 67 that all three have, the median errors are 25% in r²SCAN+rVV10, 26% in PBEsol and 19% in RPBE.", "Against 26 measured adsorption energies of metal atoms, nearly all on metals, r²SCAN+rVV10's median error is 26% (0.53 eV; always guessing the measured median gives 15%), and it binds too strongly in 21. That misses our mark of 10%.", "A harder search from other starts, begun on another potential, was made for 24 random cases of this sort. It changed none of 31 barriers by over 0.03 eV, and 2 more had a value in only one of the searches. Rearranged structures are only met by chance, and it met one over 0.1 eV below the usual search's lowest in 1 of those cases. In one its lowest site was 1.6 eV (20%) higher.", "In 15 random cases on flat metals, two more layers with a finer k-mesh and more vacuum changed barriers by a mean of 0.01 eV (2% of their mean size) and at most 0.03 eV, and adsorption energies by a mean of 0.04 eV (1% or less of their mean size) and at most 0.14 eV. In 1 case the larger cell gave no barrier. In one more the two cells' lowest sites were unlike structures, 2.8 eV apart.", "In 11 random cases on flat metals, a wider cell changed barriers by a mean of 0.01 eV (3% of their mean size) and at most 0.07 eV, and adsorption energies by a mean of 0.04 eV (1% of their mean size) and at most 0.11 eV. In one more the two cells' lowest sites were unlike structures, 1.1 eV apart."], "meanings": "An adsorption energy is from the clean slab and the free atom, and is negative where the atom binds. A barrier for hopping is the highest saddle on the lowest route that was found from the adatom's lowest site to a copy of it, less that site's energy. A structure counts as rearranged, and not as a site, if an atom of the slab has left its place, or if the adatom lies over 2 Å below where it would touch the slab from above (by covalent radii). In an exchange the adatom takes a surface atom's place, and that atom becomes the adatom. Its barrier also counts from the lowest site.", "doubts": ["Some of these results are doubtful; see the notes after them."], "energies_eV": {"barrier for hopping, in the easiest direction": {"r²SCAN+rVV10": 0.134, "PBEsol": 0.126, "RPBE": 0.109}, "barrier for exchange with a surface atom": {"r²SCAN+rVV10": 0.259, "PBEsol": 0.172, "RPBE": 0.519}, "adsorption energy": {"r²SCAN+rVV10": -5.11, "PBEsol": -5.255, "RPBE": -4.05}}, "agreement_between_methods": ["The barrier for hopping spans 0.025 eV among these 3 methods, or 20% of their mean size.", "The adsorption energy spans 1.205 eV among these 3 methods, or 25% of their mean size.", "Of the easiest hop and exchange, the easiest hop is lower in r²SCAN+rVV10, PBEsol and RPBE.", "They agree on the sign of each energy that more than one of them gives."], "rates_per_second": {"about": "At 25, 100, 250 and 400 °C, for crossing one copy of that saddle from the site that its barrier counts from, by transition-state theory with no tunnelling or recrossing. The prefactors haven't been checked against measurements, and an error of 0.1 eV in a barrier changes a rate 49-fold at 25 °C and 5.6-fold at 400 °C.", "hopping, in the easiest direction": {"prefactor": "6.2e12, 7.8e12, 1.1e13, 1.4e13 (assumed to be kT/h, so these rates may be tenfold off or more)", "note": "The barrier is under 3 kT from 250 °C in r²SCAN+rVV10, PBEsol and RPBE. The motion is then no longer by separate hops, and the rate is only a scale.", "r²SCAN+rVV10": "3.4e10, 1.2e11, 5.6e11, 1.4e12", "PBEsol": "4.6e10, 1.5e11, 6.7e11, 1.6e12", "RPBE": "8.9e10, 2.6e11, 9.7e11, 2.1e12", "fastest_over_slowest": "2.6, 2.2, 1.7, 1.5"}, "exchange with a surface atom": {"prefactor": "6.2e12, 7.8e12, 1.1e13, 1.4e13 (assumed to be kT/h, so these rates may be tenfold off or more)", "note": "The barrier is under 3 kT from 400 °C in PBEsol. The motion is then no longer by separate hops, and the rate is only a scale.", "r²SCAN+rVV10": "2.6e8, 2.5e9, 3.5e10, 1.6e11", "PBEsol": "7.7e9, 3.7e10, 2.4e11, 7.2e11", "RPBE": "1.0e4, 7.6e5, 1.1e8, 1.8e9", "fastest_over_slowest": "7.3e5, 4.9e4, 2.2e3, 4.0e2"}}, "routes_in_r²SCAN+rVV10": {"barrier for hopping, in the easiest direction": "Routes of this height span the whole plane. On the corrected potential one of them has 2 moves, of 1.6 and 1.6 Å, and advances by (2.8, 0.0) Å.", "barrier for exchange with a surface atom": "On the corrected potential the Cu atom that is pushed out ends 3.0 Å from where the adatom was."}, "sites_and_saddles_in_r²SCAN+rVV10": {"lowest site": {"place": "an fcc hollow (above no atom of the second layer)", "nearest_neighbours_A": "3 Cu at 2.40", "height_over_the_clean_slab's_outermost_atom_A": 1.6, "most_displaced_atom_of_the_slab": "Cu, by 0.21 Å", "adatom's_Bader_charge_e": -0.52, "adatom's_Hirshfeld_moment_muB": 0.0, "change_in_the_work_function_eV": 0.11, "atoms_around_the_adatom_A": "Pt 0.00 0.00 0.00; Cu 0.00 1.81 -1.58; Cu -1.57 -0.90 -1.58; Cu 1.57 -0.90 -1.58; Cu 2.74 1.58 -1.58; Cu -2.75 1.59 -1.58; Cu 0.00 -3.17 -1.58; Pt 0.00 -1.59 -3.61; Pt -1.38 0.79 -3.61; Pt 1.37 0.79 -3.61"}, "saddle of the hop": {"energy_over_the_lowest_site_eV": 0.134, "place": "0.2 Å from an hcp hollow (above an atom of the second layer)", "nearest_neighbours_A": "2 Cu at 2.39, 1 Cu at 2.44", "height_over_the_clean_slab's_outermost_atom_A": 1.57, "most_displaced_atom_of_the_slab": "Cu, by 0.31 Å", "adatom's_Bader_charge_e": -0.53, "adatom's_Hirshfeld_moment_muB": 0.01, "cell's_moment_muB": 3.36, "change_in_the_work_function_eV": 0.14, "adatom's_rough_share_of_the_motion_along_the_path": 0.44, "atoms_around_the_adatom_A": "Pt 0.00 0.00 0.00; Cu -1.67 0.72 -1.54; Cu 1.67 0.72 -1.54; Cu 0.00 -1.91 -1.52; Cu 0.00 2.83 -1.53; Pt 0.00 -0.17 -3.53; Cu -2.79 -1.77 -1.56; Cu 2.79 -1.77 -1.56"}, "saddle of the exchange": {"energy_over_the_lowest_site_eV": 0.259, "nearest_neighbours_A": "1 Cu at 2.36, 2 Cu at 2.52, 1 Pt at 2.59, 2 Cu at 2.75, 1 Pt at 2.85, 1 Pt at 2.86", "height_over_the_clean_slab's_outermost_atom_A": 0.19, "most_displaced_atom_of_the_slab": "Cu, by 1.96 Å, with its neighbours 2 Cu at 2.20, 1 Pt at 2.36 Å", "adatom's_Bader_charge_e": -0.48, "adatom's_Hirshfeld_moment_muB": 0.0, "change_in_the_work_function_eV": 0.19, "adatom's_rough_share_of_the_motion_along_the_path": 0.08, "atoms_around_the_adatom_A": "Pt 0.00 0.00 0.00; Cu 0.01 -2.32 0.42; Cu -1.44 2.06 -0.16; Cu 1.45 2.06 -0.16; Pt 0.00 1.19 -2.30; Cu -2.72 -0.41 -0.14; Cu 2.72 -0.40 -0.14; Pt -1.37 -1.28 -2.15; Pt 1.38 -1.28 -2.15; Cu 2.02 -3.03 -0.11; Cu -1.99 -3.06 -0.10; Pt -2.78 1.14 -2.22; Pt 2.79 1.14 -2.22; Pt 0.00 -3.62 -2.07"}, "end of the exchange": {"nearest_neighbours_A": "1 Cu at 2.42, 4 Cu at 2.71, 2 Pt at 2.71, 1 Pt at 2.72, 2 Cu at 2.83", "height_over_the_clean_slab's_outermost_atom_A": 0.1, "most_displaced_atom_of_the_slab": "Cu, by 2.48 Å, with its neighbours 2 Cu at 2.37, 1 Pt at 2.42 Å", "place": "in the place of the atom that it pushed out", "adatom's_Bader_charge_e": -0.48, "adatom's_Hirshfeld_moment_muB": 0.0, "change_in_the_work_function_eV": -0.11, "atoms_around_the_adatom_A": "Pt 0.00 0.00 0.00; Cu 1.52 -0.88 1.67; Cu -1.35 2.34 -0.09; Pt -1.39 -0.81 -2.18; Pt 0.01 1.61 -2.18; Cu -2.71 0.00 -0.09; Cu -1.34 -2.36 -0.08; Cu 1.37 2.34 -0.08; Pt 1.42 -0.82 -2.16; Cu 1.39 -2.47 -0.08; Cu 2.83 0.03 -0.08; Pt -2.78 1.60 -2.13; Pt 0.01 -3.22 -2.13; Pt 2.80 1.60 -2.13"}, "other site 1": {"energy_over_the_lowest_site_eV": 0.129, "place": "an hcp hollow (above an atom of the second layer)", "nearest_neighbours_A": "3 Cu at 2.40", "height_over_the_clean_slab's_outermost_atom_A": 1.57, "most_displaced_atom_of_the_slab": "Cu, by 0.25 Å", "adatom's_Bader_charge_e": -0.52, "adatom's_Hirshfeld_moment_muB": 0.01, "cell's_moment_muB": 3.48, "change_in_the_work_function_eV": 0.15, "atoms_around_the_adatom_A": "Pt 0.00 0.00 0.00; Cu 0.00 -1.85 -1.53; Cu 1.60 0.92 -1.53; Cu -1.60 0.92 -1.53; Pt 0.00 0.00 -3.53; Cu 0.00 3.17 -1.56; Cu 2.75 -1.59 -1.56; Cu -2.75 -1.59 -1.56"}}, "clean_surface": {"work_function_eV": {"r²SCAN+rVV10": 4.71, "PBEsol": 4.73, "RPBE": 4.43}, "top_layer's_d_band_centre_from_the_Fermi_level_eV": {"r²SCAN+rVV10": {"Cu": -2.01}}}, "free_atom": {"moment_muB": {"r²SCAN+rVV10": 2.0, "PBEsol": 2.0, "RPBE": 2.0}, "has_fractional_occupations_in": ["PBEsol"]}, "notes_on_the_results": {"doubts": ["For the lowest site, saddle of the exchange, end of the exchange and clean slab, the program warned in r²SCAN+rVV10 that it couldn't rule out a lower magnetic state."]}, "run_times": ["r²SCAN+rVV10 relaxation of a bulk metal in the DFT code (1 atoms): 10 s on 8 vCPUs (AMD EPYC).", "r²SCAN+rVV10 relaxation of a clean slab (64 atoms): 1,354 s on 16 vCPUs (AMD EPYC).", "search for sites and paths on the learned potential PET-MAD-S v1.6.0 (65 atoms): 474 s on 8 vCPUs (AMD EPYC).", "r²SCAN+rVV10 single points that steer the search in the DFT code, 6 runs (65 atoms): 254 to 1,114 s each on 16 vCPUs (AMD EPYC, Intel Xeon, Intel Xeon 6975P-C).", "search for sites and paths on the learned potential PET-OMAD-S v1.0.0, corrected to the DFT points so far, 4 runs (65 atoms): 182 to 257 s each on 8 vCPUs (AMD EPYC).", "r²SCAN+rVV10 points that settle a minimum, and its search for lower states, in the DFT code, 3 runs (65 atoms): 2,172 to 2,711 s each on 16 vCPUs (AMD EPYC, Intel Xeon).", "r²SCAN+rVV10 points that settle a saddle, and its search for lower states, in the DFT code, 3 runs (65 atoms): 1,789 to 5,867 s each on 16 vCPUs (AMD EPYC, Intel Xeon).", "r²SCAN+rVV10 single point of a clean slab, with the search for lower states, in the DFT code (64 atoms): 3,303 s on 16 vCPUs (Intel Xeon).", "r²SCAN+rVV10 states of a free atom in the DFT code (1 atoms): 323 s on 8 vCPUs (AMD EPYC).", "PBEsol relaxation of a bulk metal in the DFT code (1 atoms): 7 s on 8 vCPUs (AMD EPYC).", "PBEsol relaxation of a clean slab, 2 runs (64 atoms): 18 to 202 s each on 16 vCPUs (AMD EPYC).", "PBEsol single point of a clean slab, with the search for lower states, in the DFT code (64 atoms): 336 s on 16 vCPUs (Intel Xeon 6975P-C).", "PBEsol states of a free atom in the DFT code (1 atoms): 16 s on 8 vCPUs (AMD EPYC).", "PBEsol points that settle a minimum, and its search for lower states, in the DFT code, 2 runs (65 atoms): 225 to 420 s each on 16 vCPUs (AMD EPYC).", "PBEsol points that settle a saddle, and its search for lower states, in the DFT code, 2 runs (65 atoms): 458 to 541 s each on 16 vCPUs (AMD EPYC, Intel Xeon).", "RPBE relaxation of a bulk metal in the DFT code (1 atoms): 8 s on 8 vCPUs (AMD EPYC).", "RPBE relaxation of a clean slab, 2 runs (64 atoms): 21 to 214 s each on 16 vCPUs (AMD EPYC).", "RPBE single point of a clean slab, with the search for lower states, in the DFT code (64 atoms): 419 s on 16 vCPUs (AMD EPYC 9755).", "RPBE states of a free atom in the DFT code (1 atoms): 24 s on 8 vCPUs (AMD EPYC).", "RPBE points that settle a minimum, and its search for lower states, in the DFT code, 2 runs (65 atoms): 277 to 303 s each on 16 vCPUs (AMD EPYC).", "RPBE points that settle a saddle, and its search for lower states, in the DFT code, 2 runs (65 atoms): 553 to 1,432 s each on 16 vCPUs (AMD EPYC, Intel Xeon)."]}